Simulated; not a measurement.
{"formula": "LuAsSe", "space_group": "Pnma", "property": "orbital make-up of the electronic states", "method": {"name": "r²SCAN, with Löwdin's projections of the states", "program": "our DFT code", "known_error": "In our tests on 61 crystals, our DFT code and VASP agreed within 0.05 eV on a centre and 1 point on a share nine times in ten, but another choice of orbitals often changes a share by 10 to 60% of itself, and typically moves a centre by 0.1 eV, or by 0.3 for an early metal's d and 0.7 for a metal's p."}, "notes": ["Our DFT code projects the states on free atoms' orbitals, made orthogonal by Löwdin's method, and our own script averages over energy, so counts and shares are approximate.", "A shell's centre is the mean energy of the middle 80% of its filled states, over all its element's atoms, and its marks are the means around their 10% and 90% points. Its count includes its share of the bonds, so a formally empty shell has one too.", "Energies are from the Fermi level, and states are counted down to −12 eV, or −17 for Lu 5d, As 4s, As 4p and Se 4p. A shell may have gaps between its marks, so its centre is a mean and needn't be a level. Weight in a distant band can pull a mark far out, and the centre too.", "Densities of states are of both spins, and are converged to about 5%, except beside narrow peaks and in dips. Those at the Fermi level are averaged over about 0.1 eV, so beside a steep edge they take in its tail.", "The rest of the states lies in shells that aren't named, such as most elements' outer s, or in no orbital, as between the atoms. Most metals' empty p shells aren't projected on, so their neighbours' counts and shares take in part of that weight.", "The d shell of Lu is wide enough to take in part of the neighbours' states, so its weight in the filled states and at the Fermi level can be too high.", "r²SCAN puts Lu's filled 4f levels too high, so their centre is too shallow.", "These states are calculated without spin–orbit coupling, which would split Lu 4f and Se 4p."], "caution": "The crystal's structure or ground state is in some doubt; see the notes after the results.", "structure": {"cell": {"a": 17.185, "b": 3.837, "c": 3.863}, "sites": [["Lu", "4c", 0.1394, 0.25, 0.2355], ["As", "4c", 0.0014, 0.25, 0.719], ["Se", "4c", 0.312, 0.25, 0.2379]], "relaxed_in": "r²SCAN", "starting_structure": "a calculated one from the Materials Project"}, "values": {"filled_shells": {"Lu 5d": {"electrons_per_atom": 2.0, "centre_eV": null, "lower_mark_eV": null, "upper_mark_eV": -1.1}, "Lu 4f": {"electrons_per_atom": 14.0, "centre_eV": -5.0, "lower_mark_eV": -5.1, "upper_mark_eV": -4.9}, "As 4s": {"electrons_per_atom": 1.6, "centre_eV": -10.91, "lower_mark_eV": -13.7, "upper_mark_eV": -5.0}, "As 4p": {"electrons_per_atom": 3.4, "centre_eV": null, "lower_mark_eV": null, "upper_mark_eV": -1.1}, "Se 4p": {"electrons_per_atom": 4.6, "centre_eV": -2.95, "lower_mark_eV": -5.0, "upper_mark_eV": -1.2}}, "states_at_the_fermi_level_per_eV_per_atom": 0.011, "mean_states_per_eV_per_atom_in_ranges_from_the_fermi_level": {"−1.5 to 0 eV": 0.39, "−0.3 to 0 eV": 0.011, "0 to 0.3 eV": 0.032, "0 to 1.5 eV": 0.12}, "shares_at_the_fermi_level_percent": {"As 4p": 70, "Lu 5d": 12, "As 4s": 8, "Se 4p": 7, "the rest": 3}, "states_at_the_fermi_level_per_eV_per_atom_of_its_element": {"Lu 5d": 0.004, "Lu 4f": 0.0, "As 4s": 0.003, "As 4p": 0.023, "Se 4p": 0.002}}, "ground_state": {"method": "r²SCAN", "program": "our DFT code", "energy_above_hull_meV_per_atom": 10, "magnetic_order": "none"}, "notes_on_the_results": {"notes": ["Part of Lu 5d lies far down, among the s bands, which pull its lower mark down to −12.5 eV, and can pull its centre too, which comes out at −4.04 eV, so neither is given as a value.", "Part of As 4p lies far down, among the s bands, which pull its lower mark down to −8.1 eV, and can pull its centre too, which comes out at −3.41 eV, so neither is given as a value.", "Within 1.5 eV of the Fermi level the density of states, per eV and atom and averaged over about 0.1 eV, is highest (0.76) at the lower end of that range. Within 1.5 eV of the Fermi level it is lowest (0.003) at −0.05 eV.", "The remaining notes are on the crystal's structure and ground state.", "The ground state's bands, in r²SCAN, touch or overlap only slightly, and that functional can close a real gap."]}, "run_times": {"this_property": ["Our DFT code, r²SCAN single point with density of states (12 atoms, 192 k-points, 1,156-point k-mesh for the density of states): 50 s on 16 vCPUs (AMD EPYC)."]}}